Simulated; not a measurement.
{"formula": "NaCeMgCl6", "space_group": "P-31c", "property": "magnetic ground state among collinear orders", "method": {"name": "r²SCAN+U (U = 1 eV on Ce)", "program": "dft", "known_error": "On oxides and halides of Ce and uranium we have tested it on only two measured magnets, which are too few to give its error."}, "notes": ["The moments are spins alone, and a site's is that within a sphere whose radius is about 0.4 of its atom's shortest bond.", "This is the lowest state found from seven collinear starts.", "In our tests on UO₂, CeO₂ and CeF₃, the gap in r²SCAN+U was about 1 to 3 eV too narrow (against the measured gaps in Chen and Kaltsoyannis, J. Phys. Chem. C 126, 11426, 2022; Lukens et al., Chemical Science, 2023; and Itoh et al., Journal of Luminescence, 2009)."], "caution": "Some of these results are doubtful; see the notes after them.", "values": {"magnetic_order": "ferromagnetic", "kind_of_order_is_decided_in_this_method": false, "net_moment_μB_per_formula_unit": 1.0, "magnetisation_T": 0.048, "site_moments_μB": {"Ce": 0.99}}, "structure": {"cell": {"a": 6.797, "c": 12.138}, "sites": [["Na", "2b", 0, 0, 0], ["Ce", "2c", "1/3", "2/3", 0.25], ["Mg", "2d", "2/3", "1/3", 0.25], ["Cl", "12i", 0.0289, 0.3651, 0.6304]], "relaxed_in": "r²SCAN+U (U = 1 eV on Ce)", "starting_structure": "a calculated one from the Alexandria database"}, "ground_state": {"method": "r²SCAN+U", "program": "dft", "energy_above_hull_meV_per_atom": 41}, "notes_on_the_results": {"notes": ["The lowest orders that were compared lie within 1 meV per magnetic atom of each other, so in this method the crystal would order only below about 10 K, if at all, unless other pairs of spins couple more strongly.", "The magnetic order is undecided, since the lowest states are too close to rank with confidence. One of them has opposed spins and no net moment, and the values are for another.", "The electrons with a U may settle in several states, and this is the lowest that a search found in this cell. The moment on Ce is the spin alone, without the orbital moment, which opposes the spin and is usually larger. A run that starts from free atoms' orbitals, with high parallel spins, ends instead in another insulating state. That lies 26 meV per atom above the lowest state that a search of the orbitals finds, with both on a starting guess that a learned potential had relaxed and DFT hadn't."]}}